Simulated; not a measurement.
{"formula": "YRuF6", "space_group": "R-3", "property": "band gap and magnetic moments under pressure", "method": {"name": "r²SCAN, from cells of slightly less and more volume with the shape and atoms relaxed, at 0 K", "program": "dft", "known_error": "In our tests of r²SCAN on nine mostly stiff crystals without moments, the gap's dE/d ln V was on average 1.0 eV from the measured one and its dE/dP 7 meV per GPa, though a soft crystal's error per GPa can be many times that, and those tests say nothing of a magnet's slopes."}, "notes": ["The remaining notes are on the crystal's structure and ground state.", "r²SCAN can choose the wrong magnetic order, or give one to a crystal that really has none."], "caution": "Some of these results are doubtful; see the notes after them.", "structure": {"cell": {"a": 5.408, "c": 14.527}, "sites": [["Y", "3a", 0, 0, 0], ["Ru", "3b", 0, 0, 0.5], ["F", "18f", -0.0511, 0.3002, 0.9133]], "relaxed_in": "r²SCAN", "starting_structure": "a calculated one from the Open Quantum Materials Database"}, "values": {"gap_slope_with_pressure_meV_per_GPa": 13.7, "gap_slope_with_log_volume_eV": -0.11, "least_direct_gap_slope_with_log_volume_eV": 0.13, "log_moment_slope_with_log_volume": 0.02, "hydrostatic_bulk_modulus_GPa": 8.1}, "ground_state": {"method": "r²SCAN", "program": "dft", "energy_above_hull_meV_per_atom": 81, "band_gap_eV": 0.77, "magnetic_order": "ferromagnetic", "kind_of_order_is_decided_in_this_method": false}, "notes_on_the_results": {"notes": ["With 2% less and more volume (steps of 0.02 in ln V), and the shape and atoms relaxed, in the same magnetic order, the pressure changes by +0.18 and −0.15 GPa, which is a bulk modulus of 8.1 GPa. Each 1% of volume changes a by 0.58% and c by −0.16%.", "The r²SCAN gap changes by +2 meV when squeezed and by −2 meV when stretched, so dE/d ln V is −0.11 eV and dE/dP is 13.7 meV per GPa.", "The least direct gap changes by −2 meV when squeezed and by +3 meV when stretched, so its dE/d ln V is 0.13 eV and its dE/dP is −16.3 meV per GPa.", "The integral of the spin density's size, which is 0.14 μB per atom, changes by −0.05% when squeezed and by +0.05% when stretched, so d ln m/d ln V is 0.02. The net moment doesn't change.", "Its elastic constants give a hydrostatic bulk modulus of 7.4 GPa instead, so the modulus and any slopes are rough.", "A slope of under 1 eV in the volume is within the method's error, so even its sign is unsure.", "The remaining notes are on the crystal's structure and ground state.", "The magnetic order is undecided, since the lowest states are too close to rank with confidence.", "The gap depends on the order: in r²SCAN and on the same k-points, another state, with opposed spins and no net moment, has a gap that is 0.09 eV wider.", "Without a U, the gap in r²SCAN of a compound with moments on an open d shell can be several times too narrow.", "The ground state leaves out spin–orbit coupling, which is strong on Ru, and can change or remove the moments, and with them the order and any gap."]}, "run_times": {"this_property": ["r²SCAN relaxation in a fixed cell, 5 runs (8 atoms, 7×7×7 k-mesh, spin-polarised): from 7 s (1 step) to 20 s (4 steps) on 16 vCPUs (Intel Xeon), summing to 70 s.", "r²SCAN single point with band energies, 3 runs (8 atoms, 7×7×7 k-mesh, spin-polarised): from 8 s (bands at 56 k-points) to 12 s (bands at 55 k-points) on 16 vCPUs (Intel Xeon), summing to 31 s.", "Together these used 27 vCPU-minutes."]}}